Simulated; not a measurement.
{"fragment": "HF", "formula": "HF", "face": "CoSi₂(110)", "about": "Part of a network of reactions for the thermal atomic layer deposition of CoSi2 on itself. The slab was cut from the crystal at rev-vdW-DF2's lattice (a = 5.349 Å), and is 7.6 Å thick, with its lowest 60% of atoms held and Co and Si outermost. In rev-vdW-DF2 its surface energy is 16% above that of the lowest face that was tried, (111), at chemical potentials midway between those of the film's equilibria with its two neighbouring solids. In rev-vdW-DF2's tests of this slab with Cl, CO and an adatom, a finer k-mesh than the energies' moved an energy of adsorption by up to 0.03 eV (1.8%), a wider cell (where the site was the same) by 0.02 eV (1.3%), and more held layers by 0.03 eV (1.8%), where the percentages are of those energies' mean size.", "method": "Plane-wave PAW DFT. rev-vdW-DF2 made the structures and vibrations, from starts that learned potentials proposed, and r²SCAN+rVV10, optB88-vdW and RPBE are single points on those structures. optB88-vdW is close kin to rev-vdW-DF2, so their agreement shows little, and RPBE has no dispersion, so it binds large fragments too weakly. A star marks what is adsorbed. Each fragment is alone in its cell on a clean face, where a film that grows is crowded and rough. Energies are electronic, with no zero-point energy unless they say so. The slab is Co30Si60, with its lowest 54 atoms held, in a cell of 1.21 nm² by 22.5 Å, with a dipole correction. Its k-mesh is 2×2 shifted for structures and 3×3 shifted for energies, which are extrapolated from a Gaussian smearing of 0.2 eV. Each energy had a search for lower electronic states. rev-vdW-DF2's also tested for a magnet, and the other methods have spin only where it found one. Free molecules and solids were relaxed in rev-vdW-DF2 too, in cells and meshes of their own, and each method has one cutoff for them and the slab. Atoms count as bonded within 1.22 times the sum of their covalent radii plus 0.1 Å, and hollows of different stacking aren't told apart. Wavenumbers are with the slab held still, so by the reduced mass the stretch of a bond to one of its atoms is too low, by up to about half where that atom is much the lighter.", "search": "The learned potential PET-MAD relaxed 32 starts, which were made by docking it at random sites. It then tried 16 changes to the lowest. Another learned potential relaxed 48 more starts. DFT relaxed 4 of the proposed structures.", "known_errors": ["Against 9 binding energies of H, O and small molecules on Ru, Rh and Ir, derived from measurements, the mean absolute error was 0.33 eV (29% of the mean size) in rev-vdW-DF2, 0.49 (43%) in r²SCAN+rVV10, 0.33 (29%) in optB88-vdW and 0.29 (25%) in RPBE. In rev-vdW-DF2, all of them were too strong. RPBE's error is mostly that of NH₃ and two alkanes, which it binds too weakly or not at all. In rev-vdW-DF2, 7 differences between them of over 0.2 eV (0.61 on average) were 25% off, and 100% had the right sign. So rev-vdW-DF2 missed our pass mark (0.2 eV and 25%, with differences under 50% off and 85% right in sign). Trends between faces are barely tested. No measured case had a halogen, a precursor or a large ligand, or was on Mo or a compound.", "A random 75 early fragments were searched again, about three times as hard and from another seed. In rev-vdW-DF2 that found a state over 0.1 eV lower (3% of a mean formation energy) in 6 of them, by at most 0.8 eV. The larger ones among them had had about 50 to 65 starts on PET-MAD, where later ones have 112."], "adsorption_energy_eV": {"reaction": "HF(g) → HF*", "rev-vdW-DF2": -0.22, "r²SCAN+rVV10": -0.29, "optB88-vdW": -0.23, "RPBE": -0.05, "range": "0.24 eV, 122% of their mean size (0.07 eV without RPBE)", "signs": "agree"}, "desorption": {"about": "Whole, by detailed balance with an ideal gas, assuming that every collision sticks with no barrier, on 15 sites a nm². It may react sooner. The adsorbate's atoms vibrate harmonically on a rigid slab, with imaginary modes and those under 50 cm⁻¹ raised to that, which understates the entropy of what is loosely bound.", "°C": [200, 300, 400], "rev-vdW-DF2_zero_point_change_on_adsorbing_eV": 0.03, "free_energy_of_adsorption_at_10_Pa_eV": {"rev-vdW-DF2": [0.7, 0.89, 1.07], "r²SCAN+rVV10": [0.63, 0.82, 1.0], "optB88-vdW": [0.69, 0.87, 1.05]}, "log10_rate_constant_per_s": {"rev-vdW-DF2": [11.7, 12.0, 12.2], "r²SCAN+rVV10": [11.0, 11.4, 11.7], "optB88-vdW": [11.6, 11.9, 12.1], "range": [0.7, 0.6, 0.5]}, "unbound_at_this_structure_or_too_weakly_bound_for_a_rate_in": ["RPBE"]}, "in_rev-vdW-DF2": {"bonded": "no bond to the slab", "bonds_to_the_slab_Å": "none, and the nearest contact is 2.62 Å", "own_bonds_Å": {"F1–H2": 0.95}, "bader_charge_e": -0.09, "bader_charges_e": {"F1": -0.73, "H2": 0.64}, "work_function_eV": {"clean": 5.09, "with_it": 5.46}, "largest_move_of_a_slab_atom_Å": 0.11, "wavenumbers_cm-1": "38 40 84 271 388 3524", "poses_and_their_eV_above_it_on_the_structures_mesh": [["no bond to the slab", 0.0], ["no bond to the slab", 0.03]], "structure_Å": "F1 0.00 0.00 2.61; H2 0.58 0.19 1.88"}, "run_times": ["a search for a fragment's poses with the learned potential PET-MAD (92 atoms): 301 s on 16 vCPUs (AMD EPYC).", "relaxations with a learned potential, and not DFT (92 atoms): 5 s on one shared H100.", "rev-vdW-DF2 relaxation of a slab, 5 runs (90 to 92 atoms): 25 to 167 s each on 16 vCPUs (AMD EPYC, Intel Xeon).", "rev-vdW-DF2 single point on a slab, with a search for lower electronic states, 3 runs (90 to 92 atoms): 28 to 254 s each on 16 vCPUs (AMD EPYC).", "r²SCAN+rVV10 single point on a slab, with a search for lower electronic states, 2 runs (90 to 92 atoms): 139 to 234 s each on 16 vCPUs (AMD EPYC, Intel Xeon).", "optB88-vdW single point on a slab, with a search for lower electronic states, 2 runs (90 to 92 atoms): 46 to 52 s each on 16 vCPUs (AMD EPYC, Intel Xeon).", "RPBE single point on a slab, with a search for lower electronic states, 2 runs (90 to 92 atoms): 40 to 50 s each on 16 vCPUs (AMD EPYC, Intel Xeon).", "rev-vdW-DF2 force constants of an adsorbate by finite differences in the DFT code (92 atoms): 132 s on 16 vCPUs (AMD EPYC)."]}